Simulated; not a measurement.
{"formula": "Al2Se2S", "space_group": "C2/m", "property": "relaxed structure and formation energy", "method": {"name": "r²SCAN+rVV10", "program": "dft", "known_error": "On layered crystals in our tests, it missed measured formation enthalpies by 0.08 eV per atom and volumes by 1.9% on average. Its competing phases and elements may have used any of our builds. Put on one zero, their energies agreed within 0.13 meV per atom in nine of ten, but about one magnetic run in fifty ended in another state."}, "notes": ["The hull is built from a list of measured and predicted phases of these elements, in the same method. Most of those were relaxed by a learned potential and then loosely by DFT, which in a few left the potential's cell as it was.", "A label such as Al1 counts that element's sites, in the structure's order.", "The formation energy is relative to fcc Al, trigonal Se and orthorhombic S₈.", "The gap in r²SCAN+rVV10 is typically 20 to 30% too narrow, by our tests."], "values": {"formation_energy_eV_per_atom": -1.026, "energy_above_hull_meV_per_atom": 58, "cohesive_energy_eV_per_atom": 4.22, "band_gap_eV": 2.36, "gap_is_direct": false, "least_direct_gap_eV": 2.45, "density_g_per_cm3": 3.57, "volume_Å3_per_atom": 22.7, "magnetic_order": "none", "dimensions_of_bonding": 2, "is_polar": false, "nearest_neighbours_Å": {"Al–S": 2.3, "Al–Se": 2.33}, "neighbours": {"Al1": "1 S at 2.30 Å and 3 Se (1 at 2.33 and 2 at 2.37 Å) [AlSSe₃ tetrahedron, angles 99 to 129°]", "Al2": "3 Se (2 at 2.49 and 1 at 2.59 Å) and 3 S at 2.50 Å [AlSe₃S₃ octahedron, angles 83 to 98°]", "Se1": "3 Al (1 at 2.33 and 2 at 2.49 Å)", "Se2": "3 Al (2 at 2.37 and 1 at 2.59 Å)", "S": "4 Al (1 at 2.30 and 3 at 2.50 Å)"}, "shortest_distances_of_other_pairs_Å": {"Al–Al": 3.34}, "lowest_mixture_of_other_formulas": [{"formula": "Al2Se3", "space_group": "Pnma", "share_of_atoms": 0.667, "formation_energy_eV_per_atom": -0.996, "structure_is_by_analogy": true}, {"formula": "Al2S3", "space_group": "I4_1/amd", "share_of_atoms": 0.333, "formation_energy_eV_per_atom": -1.26, "structure_is_from": "the Materials Project"}], "energy_above_that_mixture_meV_per_atom": 58}, "structure": {"cell": {"a": 19.675, "b": 3.666, "c": 6.293, "beta": 89.26}, "sites": [["Al", "4i", 0.1229, 0, 0.4085], ["Al", "4i", 0.333, 0, 0.0154], ["Se", "4i", 0.1133, 0, 0.7786], ["Se", "4i", 0.4343, 0, 0.7489], ["S", "4i", 0.2192, 0, 0.1977]], "relaxed_in": "r²SCAN+rVV10", "before_relaxation": {"source": "a calculated one from the Alexandria database", "space_group": "C2/m", "cell": {"a": 21.541, "b": 3.699, "c": 6.379, "beta": 91.12}, "sites": [["Al", "4i", 0.1318, 0, 0.388], ["Al", "4i", 0.3272, 0, 0.0296], ["Se", "4i", 0.1236, 0, 0.757], ["Se", "4i", 0.4211, 0, 0.7755], ["S", "4i", 0.2198, 0, 0.1862]]}}, "notes_on_the_results": {"notes": ["DFT reaches this structure both by itself and after a learned potential has taken the relaxation's first steps. No distortion of lower symmetry was looked for, except any that an order of spins or orbitals brings, so the crystal may be unstable against one.", "Through its 3 Se and 1 S, Al1 shares edges with 2 Al, and corners with 5 Al (Al–Se/S–Al 101 to 172°). Through its 3 Se and 3 S, Al2 shares edges with 6 Al, and corners with 3 Al (Al–Se/S–Al 119 to 172°).", "The strongest bonds, judged by their lengths, form layers, and the shortest contact between those is Se–Se at 3.98 Å.", "The Al₂Se₃ in the mixture lies 5 meV per atom below a measured form, which is in space group Cc (COD 2310488).", "Another structure of this formula, one from OQMD in space group I4_1md, lies 7 meV per atom above the crystal.", "No moments survive from a start with parallel spins.", "The band gap is indirect, from a point near k = (0, 0.08, 0.5) to a point near k = (0.76, 0, −0.27). The least direct gap lies at the zone-boundary point k = (0, 0, 0.5). Here k is in the reciprocal axes of the conventional cell."]}, "run_times": {"relaxation_and_ground_state": ["The learned potential PET-MAD, first guess at the structure, which DFT may not use (10 atoms): 15 s on 4 vCPUs (AMD EPYC).", "r²SCAN+rVV10 single point, 2 runs (10 atoms, 36 k-points, spin-polarised): 16 s each on 4 vCPUs (AMD EPYC).", "r²SCAN+rVV10 relaxation, 2 runs (10 atoms, 36 k-points): 16 s (4 steps) and 27 s (8 steps) on 4 vCPUs (AMD EPYC).", "r²SCAN+rVV10 relaxation, 2 runs (10 atoms): 7 s (36 k-points, 7 steps) and 8 s (160 k-points, 4 steps) on 16 vCPUs (AMD EPYC).", "r²SCAN+rVV10 single point with band energies (10 atoms, 40 k-points, bands at 100 k-points): 12 s on 16 vCPUs (AMD EPYC).", "r²SCAN+rVV10 single point with band energies, 3 runs (10 atoms, 40 k-points): from 11 s (bands at 30 k-points) to 13 s (bands at 15 k-points) on 4 vCPUs (AMD EPYC), summing to 37 s.", "Together these used 16 vCPU-minutes."]}}